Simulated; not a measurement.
{"formula": "Al(SeO4)F", "space_group": "C2/c", "property": "refractive index and optical absorption", "method": {"name": "r²SCAN by independent particles, moved to HSE06's gap, without excitons, local fields, phonons or spin–orbit coupling", "program": "dft", "known_error": "In our tests on 54 crystals with direct gaps over 1.2 eV, it missed the refractive index measured below the gap by 3% on average, while Abbe numbers were about a quarter too high, and absorption near the edge was often only half the measured."}, "notes": ["The remaining notes are on the crystal's structure and ground state.", "The gap in r²SCAN is typically 20 to 30% too narrow, by our tests."], "caution": "The crystal's structure or ground state is in some doubt; see the notes after the results.", "structure": {"cell": {"a": 6.591, "b": 8.148, "c": 6.902, "beta": 115}, "sites": [["Al", "4a", 0, 0, 0], ["Se", "4e", 0, 0.3239, 0.25], ["O", "8f", 0.1017, 0.211, 0.1149], ["O", "8f", 0.1964, 0.4413, 0.4181], ["F", "4e", 0, 0.9329, 0.25]], "relaxed_in": "r²SCAN", "starting_structure": "a guess, made by putting other elements into another crystal's structure, and relaxing or resizing it with learned potentials"}, "values": {"refractive_index_at_long_wavelengths": 1.65, "electronic_permittivity": 2.72, "refractive_index_at_589_nm": 1.67, "birefringence_at_long_wavelengths": 0.009, "birefringence_at_589_nm": 0.009, "abbe_number": 62, "onset_of_direct_absorption_at_1_per_μm_eV": 6.69, "onset_above_band_gap_eV": 0.9, "onset_of_direct_absorption_at_10_per_μm_eV": 6.97, "direct_absorption_at_589_nm_per_μm": 0, "efficiency_of_an_ideal_solar_cell_0.5_μm_thick_by_direct_absorption_percent": 0.0}, "ground_state": {"method": "r²SCAN", "program": "dft", "energy_above_hull_meV_per_atom": 0, "magnetic_order": "none"}, "notes_on_the_results": {"notes": ["Every transition is moved up by 1.35 eV, which makes the least direct gap 5.79 eV, as in HSE06. That is also its band gap.", "The transition across r²SCAN's least direct gap, at Γ, is forbidden or nearly so: its Kane energy 2|p|²/m is under 0.01 eV. The first transition at that point whose mean Kane energy is 1 eV or more lies 0.96 eV higher.", "Direct absorption that is under 1 per μm, but can still matter in a thick piece, begins at the least direct gap of 5.79 eV.", "Some polarisation reaches 1 per μm at 6.61 eV, and at 6.78 eV all of them do, a spread of 0.17 eV. The first polarisation lies along b and the last at 51° from c, 89° apart.", "Up to 13 eV, the mean ε₂, smoothed, has peaks of 1.7 at 8.0 eV, 3.6 at 10.9 eV and 3.3 at 12.8 eV.", "The onsets share the error of HSE06's gap. In our tests on crystals other than halides to which it gave 4 to 6 eV, HSE06 missed 14 measured band gaps by 0.4 eV on average, nearly always too narrow, and 28 edges of absorption by as much, either way.", "The remaining notes are on the crystal's structure and ground state.", "The crystal's relaxation moved far from the starting structure.", "The crystal's relaxation began in space group P-1 with 14 atoms in the primitive cell, and ended within 0.03 Å of the higher symmetry of space group C2/c."]}, "run_times": {"this_property": ["HSE06 single point with band energies (14 atoms, 45 k-points, bands at 6 k-points): 17 s on 16 vCPUs (AMD EPYC).", "r²SCAN single point with independent-particle optics, 2 runs (14 atoms, 120 k-points): 21 s (1 k-point for the optics, 24 empty bands) and 6.0 min (39 empty bands) on 4 vCPUs (AMD EPYC).", "Together these used 30 vCPU-minutes."]}}